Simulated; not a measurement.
{"material": "amorphous Si₇₀Ca₂₄B₆ oxynitride with 16% N", "nominal_atomic_percent": {"B": 2.31, "Ca": 9.22, "N": 9.85, "O": 51.72, "Si": 26.9}, "how_its_cells_were_made": "The learned potential PET-MAD-S 1.6 cooled 6 melts of about 99 atoms (starting temperature 4000 to 4300 K) at 110 to 120 K/ps, with its pressure corrected to DFT's, to 45% of their starting temperature, and then to 300 K in a few ps. VASP, in r²SCAN+rVV10 without spin, then relaxed each glass's atoms and volume at 0 K. Springs kept the hot anions from pairing. So fast a quench leaves more disorder than a real glass has, and the composition may really crystallise or unmix.", "cell": "Number 3 of 6. One cell's values scatter about the glass's.", "atoms_in_the_cell": {"B": 3, "Ca": 9, "N": 9, "O": 52, "Si": 26}, "structure": {"method": "A learned potential's quench, last relaxed in r²SCAN+rVV10 by our DFT code.", "cubic_cell_side_angstrom": 11.108, "positions_angstrom": {"B": [[0.72, 5.06, 2.4], [3.24, 9.17, 8.7], [7.3, 10.43, 6.81]], "Ca": [[4.21, 9.25, 3.69], [5.84, 4.45, 4.27], [4.33, 6.4, 6.86], [0.96, 6.63, 5.52], [4.42, 0.73, 0.93], [7.78, 6.86, 9.63], [2.99, 3.85, 0.3], [10.5, 7.92, 2.64], [8.64, 2.48, 3.4]], "N": [[9.34, 2.89, 1.24], [1.97, 6.21, 7.59], [4.6, 9.22, 0.71], [1.27, 6.1, 3.17], [1.39, 5.4, 9.92], [7.07, 7.65, 0.52], [9.72, 4.43, 10.03], [3.18, 7.96, 9.46], [5.97, 10.71, 7.37]], "O": [[7.81, 5.17, 0.52], [7.42, 0.38, 3.67], [5.17, 8.1, 5.63], [3.68, 4.85, 2.38], [9.36, 2.41, 7.99], [10.02, 6.61, 4.77], [1.52, 2.04, 6.58], [10.29, 1.35, 5.72], [10.48, 1.15, 10.44], [7.01, 10.23, 1.39], [10.39, 8.56, 0.56], [8.55, 6.56, 2.67], [8.29, 0.22, 7.02], [2.8, 2.07, 1.75], [0.48, 7.86, 9.44], [2.43, 9.29, 7.59], [3.31, 5.47, 5.0], [3.92, 1.43, 7.5], [6.06, 5.86, 2.29], [4.8, 2.86, 10.86], [1.95, 8.3, 0.59], [5.56, 1.33, 5.36], [8.24, 4.49, 4.27], [0.28, 1.3, 1.83], [10.69, 0.13, 8.09], [4.82, 0.25, 3.05], [2.28, 8.49, 5.02], [6.29, 2.59, 3.18], [8.24, 4.74, 7.83], [1.08, 10.67, 5.78], [2.56, 3.58, 8.31], [6.05, 3.18, 8.42], [6.53, 9.47, 9.86], [11.05, 4.35, 7.73], [5.85, 0.85, 9.85], [0.97, 10.22, 10.24], [6.59, 9.0, 3.68], [11.1, 5.41, 1.22], [7.57, 9.27, 6.13], [4.05, 10.21, 9.08], [7.39, 6.84, 5.03], [0.7, 3.2, 0.04], [3.83, 7.15, 2.97], [3.71, 10.62, 5.7], [1.4, 1.55, 4.08], [0.93, 3.72, 2.7], [4.04, 6.54, 0.39], [9.15, 9.58, 3.08], [7.46, 2.85, 10.46], [1.76, 1.24, 9.09], [5.85, 4.72, 6.38], [6.08, 5.92, 8.64]], "Si": [[7.67, 10.04, 2.9], [8.54, 3.78, 0.1], [9.65, 1.03, 7.21], [8.63, 6.04, 4.28], [6.68, 8.27, 5.17], [2.86, 5.85, 3.54], [1.45, 4.77, 8.27], [9.58, 3.97, 8.37], [0.58, 8.75, 10.84], [2.47, 2.02, 7.87], [0.41, 0.39, 9.46], [0.8, 1.11, 5.49], [3.51, 8.13, 0.06], [6.29, 9.1, 0.41], [5.64, 10.56, 9.04], [0.11, 4.72, 10.86], [4.54, 6.18, 1.86], [4.78, 0.48, 6.49], [1.78, 6.96, 9.09], [6.0, 2.5, 9.88], [1.45, 2.17, 2.58], [7.43, 6.41, 1.51], [2.36, 9.71, 6.03], [5.93, 1.14, 3.76], [10.66, 2.09, 0.63], [6.55, 4.62, 7.8]]}}, "density": {"method": "The volume that VASP's r²SCAN+rVV10 gave after the learned potential's quench.", "known_error": "It was 4% from the measured density (root mean square) in 45 oxide glasses and dense films.", "g_per_cm3": 2.52}, "thermal_conductivity": {"method": "Calculated by the harmonic theory of Allen and Feldman, in r²SCAN+rVV10 without spin, by our plane-wave PAW DFT code. That relaxed the cell's atoms again at its volume, to 0.003 eV/Å, and found its force constants by perturbation theory, at 500 eV and Γ. They were interpolated to 4×4×4 wavevectors, with the long-ranged forces of the Born charges. A mode's diffusivity sums its couplings to the others by the heat flux, and we gave that sum's delta function a Gaussian's standard deviation of 1.5 meV, which is four spacings of the lower half of the modes. The modes have Bose–Einstein statistics, and the structure is frozen at every temperature. Anharmonicity, the long free paths of sound waves, any electrons' heat and a film's interfaces are left out.", "known_error": "It usually reads low, and it failed its check on films. For about 55 bulk oxide glasses at room temperature, it gave a median 0.8 of the measured value, and 0.65 to 1.1 for eight in ten. About a quarter of those were measured as diffusivities, which we multiplied by our own heat capacities. For 19 oxide and nitride films the median was 0.8 too, but that range was 0.5 to 1.6, and it predicted the changes between one laboratory's films no better than assuming none. In–Zn and In–Ga–Zn oxides read 0.45 to 0.75, and no oxide of Hf or Zr could be checked. Other temperatures are nearly unchecked, and the cold values can be much lower still, as Si₃N₄'s was at 100 K.", "at_300_k_w_per_m_k": 0.828, "along_x_y_and_z_at_300_k_w_per_m_k": [0.826, 0.864, 0.793], "by_temperature_w_per_m_k": {"100 K": 0.432, "150 K": 0.589, "200 K": 0.696, "250 K": 0.771, "300 K": 0.828, "400 K": 0.904, "500 K": 0.951, "600 K": 0.983}}, "dielectric_response": {"method": "Perturbation theory in r²SCAN+rVV10 by our DFT code, on a shifted 2×2×2 mesh, with the ions' part from the harmonic modes at Γ. One soft mode can dominate that part in a cell.", "known_error": "These weren't themselves checked against measurements. In 356 oxide cells both constants were a median 2% above those of a method in VASP, whose static constant erred by about 25% against measured oxides. That one was 1.6 to 1.8 times too high for five of nine films with much La or Zr, and only 0.4 to 0.6 of the four highest measured constants, those of Nb₂O₅, SrTa₂O₆, LaLuO₃ and a bismuth borate.", "electronic_dielectric_constant": 2.57, "static_dielectric_constant": 6.54, "mean_born_charges_e": {"B": 2.2, "Ca": 2.34, "N": -2.04, "O": -1.74, "Si": 3.12}}, "run_times": ["r²SCAN+rVV10 relaxation, perturbation theory with a field and Allen–Feldman sums in our DFT code (99 atoms): 410 s on 16 vCPUs (AMD EPYC)."]}